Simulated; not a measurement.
{"formula": "Ba4Cu2Sc2O9", "space_group": "Fmmm", "property": "refractive index and optical absorption", "method": {"name": "r²SCAN by independent particles, moved to HSE06's gap, without excitons, local fields, phonons or spin–orbit coupling", "program": "dft", "known_error": "We have no test on magnets, and in our tests on 54 other crystals with direct gaps over 1.2 eV, it missed the refractive index measured below the gap by 3% on average."}, "notes": ["The onsets share the error of HSE06's gap. We have no test on such magnets, and in our tests on 44 magnetic insulators of 3d metals HSE06 missed the measured gap by 0.7 eV on average.", "The remaining notes are on the crystal's structure and ground state.", "r²SCAN binds monovalent Cu in oxides too weakly against divalent Cu and the metal, by about 0.1 eV for each Cu atom in our test against measurement. So it makes Cu₂O unstable against CuO and Cu, though the real one is stable.", "r²SCAN can choose the wrong magnetic order, or give one to a crystal that really has none."], "caution": "Some of these results are doubtful; see the notes after them.", "values": {"refractive_index_at_long_wavelengths": 2.21, "electronic_permittivity": 4.9, "refractive_index_at_589_nm": 2.52, "refractive_index_at_589_nm_by_polarisation": {"along a": 1.99, "along b": 3.06, "along c": 2.39}, "birefringence_at_long_wavelengths": 0.56, "birefringence_at_589_nm": 1.078, "abbe_number": null, "onset_of_direct_absorption_at_1_per_μm_eV": 2.44, "onset_above_band_gap_eV": 0.08, "onset_of_direct_absorption_at_10_per_μm_eV": 2.59, "direct_absorption_at_589_nm_per_μm": 0, "efficiency_of_an_ideal_solar_cell_0.5_μm_thick_by_direct_absorption_percent": 13.3}, "structure": {"cell": {"a": 8.25, "b": 8.325, "c": 15.844}, "sites": [["Ba", "16n", 0.2463, 0, 0.1323], ["Cu", "8h", 0, 0.2281, 0], ["Sc", "8c", 0, 0.25, 0.25], ["O", "4a", 0, 0, 0], ["O", "8f", 0.25, 0.25, 0.25], ["O", "8i", 0, 0, 0.244], ["O", "16m", 0, 0.2314, 0.3884]], "relaxed_in": "r²SCAN", "starting_structure": "a calculated one from the Materials Project"}, "ground_state": {"method": "r²SCAN", "program": "dft", "energy_above_hull_meV_per_atom": 8, "magnetic_order": "antiferromagnetic"}, "notes_on_the_results": {"notes": ["Every transition is moved up by 1.50 eV, which makes the least direct gap 2.38 eV, as in HSE06. The band gap in HSE06 is 2.35 eV, and without phonons nothing is absorbed between the two.", "The transition across r²SCAN's least direct gap is forbidden or nearly so: its Kane energy 2|p|²/m is under 0.01 eV. No transition at that point up to 3.0 eV higher has a mean Kane energy of 1 eV.", "Some polarisation reaches 1 per μm at 2.42 eV, and at 3.24 eV all of them do, a spread of 0.82 eV. By axis, it is first reached at 3.24 eV along a, 2.48 eV along b and 2.42 eV along c.", "Up to 9 eV, the mean ε₂, smoothed, has peaks of 13 at 2.9 eV and 2.0 at 5.0 eV.", "The mean index rises by 0.7110 from 656 to 486 nm, for an Abbe number of 2.1, which doesn't count, since the crystal absorbs at or near those wavelengths.", "Sunlight (AM1.5G) offers 8.1 mA/cm² above the band gap of 2.35 eV, of which a film 500 nm thick on a mirror, with no reflection at its front, absorbs 7.0. With only the radiative loss of a perfect absorber with that gap, a film's efficiency would be 13.3%. That is as uncertain as the absorption near the edge.", "The shift exceeds the gap that it corrects, so the strength of the absorption near the edge is uncertain. Where that absorption is strong, the index is uncertain too, even at long wavelengths. In a magnet one shift for all transitions is crude, and those within an ion's own shell, which colour many such crystals, are missing.", "The order of its spins splits polarisations that the given structure makes alike, so the spread of the onsets is unsure, and the birefringence may owe something to that order.", "The remaining notes are on the crystal's structure and ground state.", "Where a spin is spread over several atoms, as here, the gap in r²SCAN was typically about half of HSE06's in our tests."]}, "run_times": {"this_property": ["HSE06 single point with band energies (34 atoms, 18 k-points, bands at 11 k-points, spin-polarised): 2.0 min on 32 vCPUs (AMD EPYC).", "r²SCAN single point with independent-particle optics, 2 runs (34 atoms, 144 k-points, spin-polarised): 2.3 min (1 k-point for the optics, 105 empty bands) and 1.9 h (171 empty bands) on 16 vCPUs (AMD EPYC).", "Together these used 32 vCPU-hours."]}}